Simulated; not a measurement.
{"step": "CH2CCH* + O* → CHCCH* + OH*", "face": "W(110)", "about": "Part of a network of reactions for the thermal atomic layer deposition of W on itself. The slab was cut from the crystal at rev-vdW-DF2's lattice (a = 3.172 Å), and is 6.7 Å thick, with its lowest 50% of atoms held. In rev-vdW-DF2's tests of this slab with Cl, CO and an adatom, a finer k-mesh than the energies' moved an energy of adsorption by up to 0.04 eV (2.1%), a wider cell (where the site was the same) by 0.010 eV (0.5%), and more held layers by 0.02 eV (0.8%), where the percentages are of those energies' mean size.", "method": "Plane-wave PAW DFT in our DFT code. rev-vdW-DF2 made the structures and vibrations, from starts that learned potentials proposed, and r²SCAN+rVV10, optB88-vdW and RPBE are single points on those structures. optB88-vdW is close kin to rev-vdW-DF2, so their agreement shows little, and RPBE has no dispersion, so it binds large fragments too weakly. A star marks what is adsorbed. Each fragment is alone in its cell on a clean face, where a film that grows is crowded and rough. Energies are electronic, with no zero-point energy unless they say so. The slab is W64, with its lowest 32 atoms held, in a cell of 1.14 nm² by 22.5 Å, with a dipole correction. Its k-mesh is 3×3 for structures and 3×3 for energies, which are extrapolated from a Gaussian smearing of 0.2 eV. Each energy had a search for lower electronic states. rev-vdW-DF2's also tested for a magnet, and the other methods have spin only where it found one. Wavenumbers are with the slab held still, so by the reduced mass the stretch of a bond to one of its atoms is too low, by up to about half where that atom is much the lighter. Reactants and products are each at their lowest found, and apart, from runs that aren't among those timed here. Atoms count as bonded within 1.22 times the sum of their covalent radii plus 0.1 Å, and hollows of different stacking aren't told apart.", "search": "The learned potential PET-MAD began 18 scans and 40 guesses with the bonds half made, and refined the lowest, which it also tried at 24 other places. Another learned potential climbed from 32 copies of the lowest tops. DFT tried 4 of the lowest paths, and a lower one may exist. Moves between sites and conformers are taken to be faster than the step. One calculator jumped between all these structures, which is the likely cause of any warning on its trajectory's energy.", "known_errors": ["Against 15 barriers of small molecules on Ru, Rh, Ir and NiAl, derived from measurements (three are those of functionals that match molecular beams, one of them RPBE), the mean absolute error was 0.41 eV (46% of the mean size) in rev-vdW-DF2, 0.50 (55%) in r²SCAN+rVV10, 0.35 (39%) in optB88-vdW and 0.16 (18%) in RPBE. On average rev-vdW-DF2 put the 7 from the gas 0.56 eV (77%) too low, the 5 splittings on the surface 0.29 eV (31%) too low and the 3 recombinations 0.28 eV (22%) too high. In rev-vdW-DF2, 29 differences between them of over 0.2 eV (0.87 on average) were 58% off, and 86% had the right sign. So rev-vdW-DF2 missed our pass mark (0.2 eV and 25%, with differences under 50% off and 85% right in sign). RPBE met it. Trends between faces are barely tested. No measured case had a halogen, a precursor or a large ligand, or was on Mo or a silicide.", "A random 162 steps were searched again on PET-MAD alone, about three times as hard and from another seed. In rev-vdW-DF2 its top was over 0.1 eV lower (about 14% of a typical barrier) in 24, and that much higher in 11. Only 10 of the lower ones were converged saddles that lead to the products, and those were at most 0.5 eV lower.", "As a test of the program alone, VASP made r²SCAN+rVV10 single points on the same structures for 1099 steps of smaller fragments without spin. Its barriers differed from our DFT code's by a mean 0.004 eV (0.6% of their mean size), and by at most 0.03."], "outcome": "The top is a saddle that was converged on DFT's forces, with a negative curvature along its mode. DFT relaxations from its two sides gave the structures before and after it. Those could stop at 0.05 eV/Å, so either may be a shelf and no true minimum.", "top_above_the_reactants_eV": {"rev-vdW-DF2": 1.8, "r²SCAN+rVV10": 1.94, "optB88-vdW": 1.83, "RPBE": 1.86, "range": "0.14 eV, 8% of their mean size (0.14 eV without RPBE)"}, "reaction_energy_eV": {"rev-vdW-DF2": 1.08, "r²SCAN+rVV10": 1.03, "optB88-vdW": 1.18, "RPBE": 1.21, "range": "0.18 eV, 16% of their mean size (0.15 eV without RPBE)", "signs": "agree"}, "rates": {"about": "By transition-state theory, at kT/h over the highest in free energy of the top and the two sides, with no tunnelling, diffusion or count of equivalent paths. Where two fragments meet, a constant is per site, and is to be multiplied by both coverages. The adsorbate's atoms vibrate harmonically on a rigid slab, with imaginary modes and those under 50 cm⁻¹ raised to that, which understates the entropy of what is loosely bound.", "°C": [200, 300, 400], "forward": {"rev-vdW-DF2_zero_point_change_to_the_top_eV": -0.15, "rev-vdW-DF2_prefactor_over_the_top_at_300_°C_per_s": "8.2e+12", "log10_rate_constant_per_s": {"rev-vdW-DF2": [-4.7, -1.6, 0.6], "r²SCAN+rVV10": [-6.2, -2.8, -0.4], "optB88-vdW": [-5.0, -1.8, 0.4], "RPBE": [-5.3, -2.1, 0.2], "range": [1.5, 1.2, 1.0], "range_without_RPBE": [1.5, 1.2, 1.0]}}, "backward": {"rev-vdW-DF2_zero_point_change_to_the_top_eV": -0.11, "rev-vdW-DF2_prefactor_over_the_top_at_300_°C_per_s": "7.5e+12", "log10_rate_constant_per_s": {"rev-vdW-DF2": [6.3, 7.5, 8.3], "r²SCAN+rVV10": [4.3, 5.8, 6.9], "optB88-vdW": [7.1, 8.1, 8.8], "RPBE": [7.1, 8.1, 8.8], "range": [2.8, 2.3, 1.9], "range_without_RPBE": [2.8, 2.3, 1.9]}}}, "in_rev-vdW-DF2": {"apart": {"CH2CCH*": "C to 3 W (×2); C to 1 W", "O*": "O to 3 W", "CHCCH*": "C to 3 W (×3)", "OH*": "O to 3 W"}, "along_the_path": {"before": {"eV_against_the_top_on_the_structures_mesh": -1.54, "parting_C4–H5_Å": 1.09, "forming_H5–O7_Å": 2.27, "bonded": "C to 3 W (×2); C to 1 W; O to 3 W"}, "top": {"eV_against_the_top_on_the_structures_mesh": 0.0, "parting_C4–H5_Å": 1.57, "forming_H5–O7_Å": 1.11, "bonded": "C to 3 W (×2); C to 1 W; O to 2 W"}, "after": {"eV_against_the_top_on_the_structures_mesh": -0.6, "parting_C4–H5_Å": 3.65, "forming_H5–O7_Å": 0.98, "bonded": "C to 3 W (×3); O to 2 W"}}, "at_the_top": {"bonds_to_the_slab_Å": {"C1–W(s)": [2.17, 2.33, 2.34], "C3–W(s)": [2.17, 2.24, 2.44], "C4–W(s)": [2.13], "O7–W(s)": [2.04, 2.1]}, "own_bonds_Å": {"C1–H2": 1.1, "C1–C3": 1.43, "C3–C4": 1.39, "C4–H6": 1.09, "H5–O7": 1.11}, "bader_charge_e": -2.16, "bader_charges_e": {"C1": -0.65, "H2": 0.07, "C3": -0.6, "C4": -0.4, "H5": 0.49, "H6": 0.07, "O7": -1.13}, "work_function_eV": {"clean": 5.02, "with_it": 4.75}, "d_band_centre_of_the_bonded_atoms_when_clean_eV": 0.0, "largest_move_of_a_slab_atom_Å": 0.15, "wavenumbers_cm-1": "842i 157 272 291 298 326 424 448 520 534 565 735 771 912 933 1052 1134 1252 1435 2937 3044", "structure_Å": "C1 0.00 0.00 1.57; H2 0.41 -0.31 2.55; C3 -1.24 0.71 1.55; C4 -2.18 1.51 2.19; H5 -3.59 0.86 2.02; H6 -2.03 2.09 3.11; O7 -4.52 0.43 1.58; W(s) -1.50 -0.92 0.04; W(s) 1.26 -0.89 0.04; W(s) 0.38 1.72 0.04; W(s) -2.38 1.83 0.09; W(s) -4.23 -0.93 0.08; W(s) -5.20 1.71 0.06"}}, "run_times": ["a search for a fragment's poses with the learned potential PET-MAD (70 atoms): 231 s on 16 vCPUs (AMD EPYC).", "a search for a step's saddles with the learned potential PET-MAD (71 atoms): 1,703 s on 16 vCPUs (AMD EPYC).", "rev-vdW-DF2 search for a saddle and its ends in our DFT code, with the learned potential PET-MAD choosing the steps, 2 runs (71 atoms): 2,179 to 3,271 s each on 16 vCPUs (Intel Xeon).", "rev-vdW-DF2 relaxation of a slab in our DFT code (64 atoms): 78 s on 16 vCPUs (Intel Xeon).", "rev-vdW-DF2 single point on a slab in our DFT code, with a search for lower electronic states, 3 runs (64 to 71 atoms): 35 to 653 s each on 16 vCPUs (AMD EPYC, Intel Xeon).", "r²SCAN+rVV10 single point on a slab in our DFT code, with a search for lower electronic states, 2 runs (64 to 71 atoms): 168 to 196 s each on 16 vCPUs (AMD EPYC, Intel Xeon).", "optB88-vdW single point on a slab in our DFT code, with a search for lower electronic states, 2 runs (64 to 71 atoms): 75 to 138 s each on 16 vCPUs (AMD EPYC, Intel Xeon).", "RPBE single point on a slab in our DFT code, with a search for lower electronic states, 2 runs (64 to 71 atoms): 36 to 39 s each on 16 vCPUs (AMD EPYC).", "searches for saddles and their ends with a learned potential, and not DFT (71 atoms): 22 s on one shared H100.", "rev-vdW-DF2 force constants of an adsorbate by finite differences in our DFT code, 2 runs (71 atoms): 886 to 1,486 s each on 16 vCPUs (Intel Xeon)."]}